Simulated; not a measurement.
{"series": "SiH4* + Cl* → SiH3* + HCl* on TaSi₂(10-12)", "what_changes": "the layer that covers the face", "about": "These values are gathered from the members' own records, and the series may have further members that aren't given here. A pair of members is compared in the methods that have both. The methods disagree on it if two put it in opposite orders, each by more than any stated margin, and it's otherwise too close to tell if one is within that margin. Signs are counted likewise. A percentage is null where the mean size is within the margin. Agreement between methods doesn't show that they're right.", "quantities": [{"quantity": "the top above the reactants, in eV", "methods_and_checks": ["Plane-wave PAW DFT. rev-vdW-DF2 made the structures and vibrations, from starts that learned potentials proposed, and r²SCAN+rVV10, optB88-vdW and RPBE are single points on those structures. optB88-vdW is close kin to rev-vdW-DF2, so their agreement shows little. RPBE has no dispersion, so it binds large fragments too weakly, to the slab and to each other. A star marks what is adsorbed. Energies are electronic, with no zero-point energy unless they say so. PET-MAD ran with D3 dispersion. A covered cell keeps its whole layer, and no barrier to getting through that is counted. Against 15 barriers of small molecules on Ru, Rh, Ir and NiAl, derived from measurements (three are those of functionals that match molecular beams, one of them RPBE), the mean absolute error was 0.41 eV (46% of the mean size) in rev-vdW-DF2, 0.50 (55%) in r²SCAN+rVV10, 0.35 (39%) in optB88-vdW and 0.16 (18%) in RPBE. On average rev-vdW-DF2 put the 7 from the gas 0.56 eV (77%) too low, the 5 splittings on the surface 0.29 eV (31%) too low and the 3 recombinations 0.28 eV (22%) too high. In rev-vdW-DF2, 29 differences between them of over 0.2 eV (0.87 on average) were 58% off, and 86% had the right sign. So rev-vdW-DF2 missed our pass mark (0.2 eV and 25%, with differences under 50% off and 85% right in sign). RPBE met it. Trends between faces are barely tested. No measured case had a halogen, a precursor or a large ligand, or was on Mo or a silicide. That check is of clean faces. Among spectators only two values were checked, water's binding among O on Ru and CO's barrier to burning among O on Rh (with 0.44 of a layer, against the measured 0.5), and the mean absolute error was 0.18 eV (20% of the mean size) in rev-vdW-DF2, 0.33 (37%) in r²SCAN+rVV10, 0.18 (21%) in optB88-vdW and 0.27 (30%) in RPBE. These are too few for a pass."], "members": [{"member": "none", "note": "On the lowest proposed path DFT couldn't converge this step's saddle, so the barrier is only an estimate, which may be too high or too low.", "r²SCAN+rVV10": 1.84, "optB88-vdW": 1.66, "RPBE": 1.56}, {"member": "Cl*, 14 in the cell, or 9.2 a nm²", "note": "On the lowest proposed path DFT couldn't converge this step's saddle, so the barrier is only an estimate, which may be too high or too low. Its own record lists doubts. ", "rev-vdW-DF2": 3.61, "r²SCAN+rVV10": 3.6, "optB88-vdW": 4.01, "RPBE": 4.11}]}]}